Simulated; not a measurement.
{"property": "core-level binding energies and their shifts (XPS)", "surface": "bare cubic TaN(100), distorted", "species": "C4F6 (hexafluorobutadiene), adsorbed whole. 3 of its C are each bonded to 1 Ta of the surface; 1 of its F is bonded to 1 Ta of the surface.", "series": ["Core levels after adsorption of the fluorocarbons on bare cubic TaN(100), distorted, changing the carbon frame"], "slab": "The slab was cut from the bulk crystal, with 3 atomic layers. The lowest is held at the bulk's places. The best arrangements from annealing with the learned potential PET-MAD-S were at most 0.01 eV lower in DFT. Here its cell has 48 Ta, 48 N, 6 F and 4 C in all, on 1.54 nm², which makes 0.65 of the added species per nm². Real cubic TaN has vacancies. This perfect, thin slab distorts, which lifts one top N in four and lowers the energy by about 0.17 eV for each top Ta. That pattern is this cell's, not a measured one, and an adsorbate can change it. The clean face is metastable, as a rearranged form of a slab of 64 atoms lies about 0.9 eV lower in r²SCAN+rVV10.", "definition": "A binding energy is the energy that takes one electron out of that atom's core shell, with the other electrons relaxed and the nuclei held, as in the main line of an X-ray photoelectron spectrum (XPS). It counts from the Fermi level. For a shift from a gas, the clean face's work function is added. A shift is this line less the other, so that a positive one is a higher binding energy. Its initial-state part is the change in the depth of the shell's Kohn–Sham level without a hole, and its final-state part is the rest, which is negative where the hole is better screened. Satellites, multiplets and vibrations are left out.", "method": "Plane-wave PAW DFT in VASP 6.6.1, in r²SCAN, RPBE and PBEsol, all on that one structure, with a cutoff of 450 eV, real-space projectors, Gaussian smearing of 0.15 eV, a Γ-centred 3×3 mesh, and the Coulomb kernel cut off across the vacuum. The PAW files are Ta_pv, N_GW, F and C. Each energy is the difference of two self-consistent total energies, with and without the hole (ΔSCF). The hole is spherical and has no spin, and the rest of the core is frozen. The runs have no spin. The electron goes to the Fermi level. Our own classical correction, for a charge and its mirror image with the calculated dipole, takes out the repulsion of the hole's periodic images. Charges are Bader's, from critic2, and count the hole's own. They're only a rough guide to a shift, since a hole makes its atom's basin swell, and the border between two atoms of one element moves easily. So a species' gain of Bader electrons overstates what the hole draws from the slab, most of all where its atom is bonded to the surface. A bond here is a distance within about 0.4 Å of the sum of two covalent radii.", "scale": "The calculation gives only differences, so each functional is made to match one measured line of each element, which no shift depends on: F 1s at 694.31 eV in HF gas (as given by Beach, 1985); C 1s at 290.84 eV in CH4 gas (as given by Wang and Chong, 2025); Ta 4f7/2 at 21.6 eV from the Fermi level in tantalum (as given by the X-Ray Data Booklet); N 1s at 405.52 eV in NH3 gas (as given by Jana and Herbert, 2023).", "known_errors": "Our lab check was on faces of metals, clean and with atoms or small molecules. r²SCAN missed 19 measured shifts of the substrate's own top atoms by 0.07 eV on average, or 20% of their mean size (RPBE by 0.06 eV and PBEsol by 0.06 eV), and by 0.1 at most, and had the right sign in 15 of the 15 of 0.2 eV or more. It missed 34 binding energies by 0.20 eV on average, or 0.05% (RPBE by 0.26 eV and PBEsol by 0.27 eV), and by 0.7 at most. In a change of those from one species or surface to another it missed by 0.29 eV, or 23% of the changes' mean size. That met our own marks. It had no case like this one, with such a species on this sort of substrate, so these values' errors may be larger. The scale of Ta is set in a metallic crystal, and carries over to other materials less well. On such scales r²SCAN's binding energies of gases were off from measurements by -0.1 to +0.1 eV for Sn, -1.2 to -0.3 eV for Ti, -1.1 to -0.3 eV for Cr, +0.3 to +0.4 eV for Fe and +0.2 to +0.9 eV for Co (at most 0.3%), and no other element was tested. A distance between such a line and another element's has that error too, and shifts between like compounds should be surer. On the molecules by which we chose the PAW files, r²SCAN's shifts differed on average from those of all-electron PySCF, whose whole core relaxes, by 0.03 eV for F (3%; 8 molecules; 0.01 eV in the final-state part alone), 0.05 eV for C (1%; 10 molecules; 0.03 eV in the final-state part alone), 0.19 eV for Ta (6%; 3 molecules; 0.07 eV in the final-state part alone) and 0.04 eV for N (1%; 8 molecules; 0.02 eV in the final-state part alone). In tests on Al, Cu or Ru, a line moved by 0.02 eV on average and 0.07 at most with the holes twice as far apart, at the same coverage (6 holes, in PBEsol); by 0.01 eV on average and 0.02 at most with a finer k-mesh (6 holes, in PBEsol); by 0.04 eV on average and 0.14 at most with a cutoff of 600 eV and exact projectors (6 holes, in r²SCAN). At the top of a tall species the holes' distance moved one by 0.11 eV. No thicker slab of a metal was tested. No shift of a surface species from a free molecule was checked against measurements, and such a one also has the error of the face's vacuum level. The lines are for this coverage, and include the field of the species in the other cells. In three PBEsol tests outside metals, a quarter of the coverage moved a line by 0.14 to 0.37 eV, or 14 to 27% of the species' change to the vacuum level. A line also depends on its structure: bonds 0.02 Å shorter moved one molecule's Hf 4f by 0.22 eV.", "substrate": {"about": "Its own lines are of a hole in a supercell of 128 atoms of the bulk crystal, at the slab's calculated lattice. The scales' crystals have lattices of their own, so even a pure metal's line can differ a little from the one that sets its scale.", "doubt": "Ta's levels in the clean slab's middle lie 0.8 eV higher than the bulk's, from the Fermi level in r²SCAN. So the slab is probably too thin, or too distorted, and its lines and shifts may be off by as much.", "binding_energy_eV": {"Ta 4f7/2": {"r²SCAN": 24.02, "RPBE": 23.92, "PBEsol": 23.89}, "N 1s": {"r²SCAN": 398.42, "RPBE": 398.45, "PBEsol": 398.64}}, "clean_face's_work_function_eV": {"r²SCAN": 3.28, "RPBE": 3.18, "PBEsol": 3.49}, "work_function_with_the_species_in_r²SCAN_eV": 4.04}, "lines": [{"line": "F 1s", "atom": "F1", "which_is": "F in C4F6, bonded to C, and to Ta of the surface", "atoms_like_it_with_itself": 1, "bond_lengths_ang": {"C": [1.47], "surface Ta": [2.45]}, "height_over_the_clean_face's_outermost_heavy_atom_ang": 1.5, "binding_energy_eV": {"r²SCAN": 686.58, "RPBE": 686.4, "PBEsol": 686.45}, "shifts": [{"from": "free C4F6's F bonded to C (the one at 694.79 eV in r²SCAN, 1.31 Å from its heavy neighbour)", "eV": {"r²SCAN": -4.93, "RPBE": -5.0, "PBEsol": -4.83}, "initial-state_part_in_r²SCAN_eV": -1.76, "final-state_part_in_r²SCAN_eV": -3.17}], "in_r²SCAN": {"bader_charge_without_and_with_the_hole_e": [-0.66, -0.01], "species'_gain_of_bader_electrons_with_the_hole": 0.59, "correction_for_the_hole's_images_already_included_eV": -0.01}}, {"line": "C 1s", "atom": "C2", "which_is": "C in C4F6, bonded to 2 F and C, and to Ta of the surface", "atoms_like_it_with_itself": 1, "bond_lengths_ang": {"F": [1.38, 1.42], "C": [1.53], "surface Ta": [2.27]}, "height_over_the_clean_face's_outermost_heavy_atom_ang": 1.6, "binding_energy_eV": {"r²SCAN": 288.25, "RPBE": 288.06, "PBEsol": 288.16}, "shifts": [{"from": "free C4F6's C bonded to 2 F and C", "eV": {"r²SCAN": -4.57, "RPBE": -4.47, "PBEsol": -4.32}, "initial-state_part_in_r²SCAN_eV": -2.18, "final-state_part_in_r²SCAN_eV": -2.39}], "in_r²SCAN": {"bader_charge_without_and_with_the_hole_e": [0.83, 0.16], "species'_gain_of_bader_electrons_with_the_hole": 0.68, "correction_for_the_hole's_images_already_included_eV": -0.01}}, {"line": "C 1s", "atom": "C3", "which_is": "C in C4F6, bonded to 2 F and C, and to Ta of the surface", "atoms_like_it_with_itself": 1, "bond_lengths_ang": {"F": [1.37, 1.47], "C": [1.51], "surface Ta": [2.28]}, "height_over_the_clean_face's_outermost_heavy_atom_ang": 1.5, "binding_energy_eV": {"r²SCAN": 288.31, "RPBE": 288.1, "PBEsol": 288.2}, "shifts": [{"from": "free C4F6's C bonded to 2 F and C", "eV": {"r²SCAN": -4.51, "RPBE": -4.44, "PBEsol": -4.27}, "initial-state_part_in_r²SCAN_eV": -1.8, "final-state_part_in_r²SCAN_eV": -2.71}], "in_r²SCAN": {"bader_charge_without_and_with_the_hole_e": [0.8, 0.06], "species'_gain_of_bader_electrons_with_the_hole": 0.8, "correction_for_the_hole's_images_already_included_eV": -0.01}}, {"line": "C 1s", "atom": "C4", "which_is": "C in C4F6, bonded to F and 2 C, and to Ta of the surface", "atoms_like_it_with_itself": 1, "bond_lengths_ang": {"F": [1.35], "C": [1.37, 1.53], "surface Ta": [2.78]}, "height_over_the_clean_face's_outermost_heavy_atom_ang": 1.9, "binding_energy_eV": {"r²SCAN": 286.89, "RPBE": 286.75, "PBEsol": 286.89}, "shifts": [{"from": "free C4F6's C bonded to 2 C and F", "eV": {"r²SCAN": -3.99, "RPBE": -3.92, "PBEsol": -3.71}, "initial-state_part_in_r²SCAN_eV": -0.57, "final-state_part_in_r²SCAN_eV": -3.42}], "in_r²SCAN": {"bader_charge_without_and_with_the_hole_e": [0.42, -0.51], "species'_gain_of_bader_electrons_with_the_hole": 0.85, "correction_for_the_hole's_images_already_included_eV": 0.0}}, {"line": "F 1s", "atom": "F5", "which_is": "F in C4F6, bonded to C", "atoms_like_it_with_itself": 3, "bond_lengths_ang": {"C": [1.42]}, "height_over_the_clean_face's_outermost_heavy_atom_ang": 1.9, "binding_energy_eV": {"r²SCAN": 686.41, "RPBE": 686.28, "PBEsol": 686.3}, "shifts": [{"from": "free C4F6's F bonded to C (the mean of 3 such atoms, at 694.77 eV in r²SCAN)", "eV": {"r²SCAN": -5.08, "RPBE": -5.1, "PBEsol": -4.97}, "initial-state_part_in_r²SCAN_eV": -2.4, "final-state_part_in_r²SCAN_eV": -2.68}], "in_r²SCAN": {"bader_charge_without_and_with_the_hole_e": [-0.67, 0.01], "species'_gain_of_bader_electrons_with_the_hole": 0.5, "range_of_the_like_atoms'_initial-state_shifts_from_this_one_eV": [-0.22, 0.31], "correction_for_the_hole's_images_already_included_eV": -0.02}}, {"line": "F 1s", "atom": "F6", "which_is": "F in C4F6, bonded to C", "atoms_like_it_with_itself": 2, "bond_lengths_ang": {"C": [1.35]}, "height_over_the_clean_face's_outermost_heavy_atom_ang": 2.4, "binding_energy_eV": {"r²SCAN": 687.3, "RPBE": 687.16, "PBEsol": 687.17}, "shifts": [{"from": "free C4F6's F bonded to C (the mean of 2 such atoms, at 693.71 eV in r²SCAN)", "eV": {"r²SCAN": -3.14, "RPBE": -3.18, "PBEsol": -3.04}, "initial-state_part_in_r²SCAN_eV": -0.64, "final-state_part_in_r²SCAN_eV": -2.5}], "in_r²SCAN": {"bader_charge_without_and_with_the_hole_e": [-0.65, 0.01], "species'_gain_of_bader_electrons_with_the_hole": 0.63, "range_of_the_like_atoms'_initial-state_shifts_from_this_one_eV": [0.0, 0.21], "correction_for_the_hole's_images_already_included_eV": -0.02}}, {"line": "C 1s", "atom": "C7", "which_is": "C in C4F6, bonded to F and 2 C", "atoms_like_it_with_itself": 1, "bond_lengths_ang": {"F": [1.34], "C": [1.37, 1.51]}, "height_over_the_clean_face's_outermost_heavy_atom_ang": 2.0, "binding_energy_eV": {"r²SCAN": 286.86, "RPBE": 286.72, "PBEsol": 286.87}, "shifts": [{"from": "free C4F6's C bonded to 2 C and F", "eV": {"r²SCAN": -4.02, "RPBE": -3.95, "PBEsol": -3.74}, "initial-state_part_in_r²SCAN_eV": -0.35, "final-state_part_in_r²SCAN_eV": -3.67}], "in_r²SCAN": {"bader_charge_without_and_with_the_hole_e": [0.59, -0.5], "species'_gain_of_bader_electrons_with_the_hole": 0.89, "correction_for_the_hole's_images_already_included_eV": 0.0}}, {"line": "Ta 4f7/2", "atom": "Ta8", "which_is": "surface Ta bonded to 5 N, and to C of the species", "atoms_like_it_with_itself": 3, "bond_lengths_ang": {"N": [2.2, 2.21, 2.24, 2.26, 2.3], "species C": [2.28]}, "height_over_the_clean_face's_outermost_heavy_atom_ang": -0.6, "binding_energy_eV": {"r²SCAN": 23.75, "RPBE": 23.59, "PBEsol": 23.55}, "shifts": [{"from": "the substrate's own line", "eV": {"r²SCAN": -0.28, "RPBE": -0.32, "PBEsol": -0.34}, "initial-state_part_in_r²SCAN_eV": -0.38, "final-state_part_in_r²SCAN_eV": 0.1}], "in_r²SCAN": {"bader_charge_without_and_with_the_hole_e": [1.91, 1.4], "range_of_the_like_atoms'_initial-state_shifts_from_this_one_eV": [-0.03, 0.18], "correction_for_the_hole's_images_already_included_eV": 0.0}}, {"line": "Ta 4f7/2", "atom": "Ta9", "which_is": "surface Ta bonded to 5 N, and to F of the species", "atoms_like_it_with_itself": 1, "bond_lengths_ang": {"N": [2.14, 2.19, 2.2, 2.21, 2.28], "species F": [2.45]}, "height_over_the_clean_face's_outermost_heavy_atom_ang": -0.7, "binding_energy_eV": {"r²SCAN": 24.07, "RPBE": 23.91, "PBEsol": 23.88}, "shifts": [{"from": "the substrate's own line", "eV": {"r²SCAN": 0.04, "RPBE": 0.0, "PBEsol": -0.01}, "initial-state_part_in_r²SCAN_eV": -0.03, "final-state_part_in_r²SCAN_eV": 0.07}], "in_r²SCAN": {"bader_charge_without_and_with_the_hole_e": [1.92, 1.42], "correction_for_the_hole's_images_already_included_eV": 0.0}}], "agreement_of_the_functionals": {"shifts_whose_sign_they_agree_on": 8, "shifts_whose_sign_they_disagree_on": 0, "other_shifts_within_0.1_eV_of_zero_in_one_or_more": 1, "their_mean_span": "0.18 eV, or 5% of the shifts' mean size"}, "clean_face's_top_atoms'_binding_energies_in_r²SCAN_eV": ["Ta bonded to 5 N, 0.7 Å deep: 23.85"], "structure": {"about": "In Å, with z along the outward normal. The atoms with lines are numbered, and the rest of the species and the slab's nearest atoms follow.", "cell_ang": [[12.409, 0.0, 0.0], [0.0, 12.409, 0.0], [0.0, 0.0, 18.0]], "atoms": ["F1 0.00 0.00 0.00", "C2 0.37 -3.07 0.03", "C3 -1.46 -0.18 -0.01", "C4 -1.10 -2.79 0.34", "F5 0.55 -4.44 0.38", "F6 -1.77 -3.84 0.87", "C7 -1.76 -1.59 0.44", "Ta8 -2.22 0.22 -2.12", "Ta9 0.98 0.40 -2.21", "F 1.14 -2.39 0.96", "F -2.96 -1.63 1.03", "F -1.87 0.66 0.99", "N 0.93 0.14 -4.33", "N 2.51 1.89 -1.70", "N -3.85 -1.23 -1.80", "N 2.42 -1.22 -1.88", "N -0.58 -1.26 -2.24", "N -0.65 1.90 -2.12", "N -3.70 1.88 -1.88", "N -2.21 0.49 -4.37", "Ta 0.96 -2.85 -2.15", "N -0.67 -4.38 -2.18", "Ta -2.25 -2.69 -2.19", "Ta 2.35 1.86 -4.20", "Ta -3.59 -1.23 -4.16", "Ta 3.90 0.34 -2.23", "Ta 1.00 3.35 -2.22", "Ta -0.49 1.85 -4.33", "Ta 1.01 -5.79 -2.22", "N 2.56 -4.33 -1.81", "Ta -5.21 0.36 -2.25", "Ta -0.80 -1.23 -4.37", "Ta 2.60 -1.25 -4.21", "Ta -3.88 1.86 -4.23", "Ta -2.32 3.52 -2.22", "N -3.70 -4.34 -1.87"]}, "run_times": ["the ground state of a slab in VASP, in PBEsol and then RPBE and then r²SCAN (106 atoms): 2,570 s on 16 vCPUs (AMD EPYC).", "a core hole of a slab in VASP, in PBEsol and then RPBE and then r²SCAN, 9 runs (106 atoms): 2,143 to 3,295 s each on 16 vCPUs (AMD EPYC, Intel Xeon)."]}